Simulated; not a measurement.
{"formula": "Cs2TlZn2F7", "space_group": "I4/mmm", "property": "effective masses", "method": {"name": "r²SCAN without spin–orbit coupling or phonons, as the bare bands' conductivity masses, averaged over each edge's carriers at 300 K", "program": "The DFT code and BoltzTraP2 26.3.1", "known_error": "In our tests against HSE06 with spin–orbit coupling, r²SCAN's mean masses were 8% off for the electrons of 12 semiconductors and 13% off for the holes of nine, which were mostly too light."}, "notes": ["A carrier's mass is the harmonic mean over directions.", "The distance to the next band is the least at one k-point, among the states within 0.1 eV of the edge.", "Spin–orbit coupling on its heavy atoms can change the masses markedly.", "Values are capped at 50 mₑ. A heavier mass is only rough, and the interpolation's noise can make it far too light.", "Coordinates of k are in the reciprocal axes of the conventional cell.", "The remaining notes are on the crystal's structure and ground state.", "Without spin–orbit coupling, the gap in r²SCAN of a halide of Tl or Pb is typically about 10% too narrow."], "values": {"electron_mass_mₑ": 0.59, "electron_masses_by_direction_mₑ": {"in the ab plane": 0.59, "along c": 0.6}, "electron_density_of_states_mass_mₑ": 0.58, "effective_density_of_conduction_states_at_300_K_per_cm3": 1.1e+19, "conduction_bottom_at": "zone-boundary point k = (0, 0, 1)", "distance_to_the_next_conduction_band_eV": 0.53, "hole_mass_mₑ": 2.5, "hole_masses_by_direction_mₑ": {"in the ab plane": 1.6, "along c": "over 50"}, "hole_density_of_states_mass_mₑ": 5.4, "effective_density_of_valence_states_at_300_K_per_cm3": 3.2e+20, "valence_top_at": "zone-boundary point k = (0.5, 0, 0.5)", "distance_to_the_next_valence_band_eV": 0.52}, "structure": {"cell": {"a": 4.2, "c": 22.787}, "sites": [["Cs", "4e", 0, 0, 0.1845], ["Tl", "2a", 0, 0, 0], ["Zn", "4e", 0, 0, 0.4113], ["F", "2b", 0, 0, 0.5], ["F", "4e", 0, 0, 0.3238], ["F", "8g", 0, 0.5, 0.089]], "relaxed_in": "r²SCAN", "starting_structure": "a calculated one from the Alexandria database"}, "ground_state": {"method": "r²SCAN", "program": "dft", "energy_above_hull_meV_per_atom": 13, "magnetic_order": "none"}, "notes_on_the_results": {"notes": ["Holes, whose edge lies at the zone-boundary point k = (0.5, 0, 0.5): 1.64 mₑ in the ab plane and 91000 along c, with a harmonic mean of 2.46. Their density-of-states mass, with all bands and valleys, is 5.40 mₑ. At the edge's own wavevector, the next band lies 0.61 eV lower. Among the states within 0.1 eV of the edge, that vertical distance falls to about 0.52 eV."]}, "run_times": {"this_property": ["r²SCAN single point with band energies, 2 runs (12 atoms, 49 k-points): 6 s (bands at 1 k-point) and 16 s (bands at 35 k-points) on 4 vCPUs (Intel Xeon).", "r²SCAN single point with band energies, 4 runs (12 atoms, 49 k-points): from 6 s (bands at 179 k-points) to 12 s (bands at 320 k-points) on 16 vCPUs, summing to 34 s.", "BoltzTraP2, band interpolation and Boltzmann transport (12 atoms, 2 bands, 337 irreducible k-points): 4 s on 4 vCPUs (AMD EPYC).", "Together these used 11 vCPU-minutes."]}}